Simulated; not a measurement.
{"formula": "Y3FeAl3Si2", "space_group": "P-62m", "property": "magnetic ground state among collinear orders", "method": {"name": "r²SCAN", "program": "dft", "known_error": "On metals of V to Ni other than oxides and halides in our tests, it told rightly whether a magnet has a net moment or is an antiferromagnet in 82 of 96, made strong magnets' net moments 14% too large on average, and gave moments to 13 of 22 that have no magnetic order. Its competing phases and elements may have used any of our builds. Put on one zero, their energies agreed within 0.13 meV per atom in nine of ten, but about one magnetic run in fifty ended in another state."}, "notes": ["The moments are spins alone, and a site's is that within a sphere whose radius is about 0.4 of its atom's shortest bond.", "r²SCAN puts the magnetic metals Cr, Fe and Co too low in energy beside many of their compounds, so one that has been made can seem unstable, most of all where that element is among its competing phases.", "Plain r²SCAN's moments in the antiferromagnetic metals that we tested were about right where the measured ones are large, but 1 to 2 μB too high where those are about 2 μB or less. Plain r²SCAN also gives moments, small or large, to many metals that have no magnetic order."], "caution": "Some of these results are doubtful; see the notes after them.", "values": {"magnetic_order": "antiferromagnetic", "kind_of_order_is_decided_in_this_method": true, "net_moment_μB_per_formula_unit": 0.0, "site_moments_μB": {"Y": [0.05, -0.05], "Fe": [2.17, -2.17]}, "list_of_orders": [{"order": "the ground state's order (spins opposed in all of the Fe–Fe pairs at 4.18 Å and none at 6.86 Å)", "energy_meV_per_magnetic_atom": -208}, {"order": "spins opposed in all of the Fe–Fe pairs at 4.18 Å and 2/3 at 6.86 Å", "energy_meV_per_magnetic_atom": -205}, {"order": "spins opposed in none of the Fe–Fe pairs at 4.18 Å and 2/3 at 6.86 Å (1.5 μB on Fe)", "energy_meV_per_magnetic_atom": -69}, {"order": "parallel spins (1.1 μB on Fe)", "energy_meV_per_magnetic_atom": 0}]}, "structure": {"cell": {"a": 6.89, "c": 4.185}, "sites": [["Y", "3f", 0.4126, 0, 0], ["Fe", "1a", 0, 0, 0], ["Al", "3g", 0.7705, 0, 0.5], ["Si", "2d", "1/3", "2/3", 0.5]], "relaxed_in": "r²SCAN", "starting_structure": "a calculated one from the Alexandria database"}, "ground_state": {"method": "r²SCAN", "program": "dft", "energy_above_hull_meV_per_atom": 6}, "notes_on_the_results": {"notes": ["By their coarse meshes of k-points, the list's energies can be several meV off.", "Spins are opposed in all of the Fe–Fe pairs at 4.18 Å. The spins form alternating (001) layers, 4.2 Å apart.", "This is the lowest state found from ten collinear starts. The list's distances and energies, per Fe, are from rougher runs with fewer k-points, on the structure relaxed from parallel spins. With the two compared states relaxed and with the full k-points, this state lies 225 meV per Fe below parallel spins. The list leaves out the state without moments, which lies at +14.2."]}}